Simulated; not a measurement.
{"series": "Wet etching of Ge(SiH₃)(OH)F–SiH₃, with 3 further water molecules", "what_changes": "the etchant", "about": "These values are gathered from the members' own records, and the series may have further members that aren't given here. A pair of members is compared in the methods that have both. The methods disagree on it if two put it in opposite orders, each by more than any stated margin, and it's otherwise too close to tell if one is within that margin. Signs are counted likewise. A percentage is null where the mean size is within the margin. Agreement between methods doesn't show that they're right.", "quantities": [{"quantity": "the free-energy barrier at 25 °C, in kJ/mol, as the largest rise from the separate reactants, their complex or an intermediate", "methods_and_checks": ["Each cluster is a free molecule, whose name gives the bond that breaks after a dash, or as atoms 1 and 2 of its SMILES, and one step's rate isn't a film's etch rate. The functionals' values are def2-TZVPD single points by PySCF 2.15.1, in SMD water unless another continuum is named, on B3LYP-D4's structures, which a learned potential proposed, and with B3LYP-D4's vibrations. Any CCSD(T) is Psi4 1.11's DLPNO, with MP2's correction to the basis limit and ωB97M-V's solvation. The separate reactants are the cluster alone, and the etchant with its waters, each at 1 mol/L but for water, which is pure. Every method's barrier is along the path whose top is the lowest found by ωB97M-V, though it may start from a minimum beside that path, and every method's highest free energy is on that same path, which needn't be the lowest by the other methods. These calculations missed their check against measurements. ωB97M-V's barriers are 13 kJ/mol (17%) off on average for molecules in water, and order 49 of 53 clearly different pairs rightly, but its differences are about as far off as the measured ones are large. Against films' etch rates it's 27 kJ/mol (30%) off for Si, Ge and their compounds, and 44 (54%) too low for metals' oxides. It orders only 24 of 35 clear pairs of films rightly, and wrongly makes nitride faster than silica in dilute HF, and Ge slower than Si in H₂O₂.", {"for": ["OH⁻"], "about": "Water's own path also runs in such a bath, so a barrier above water's doesn't mean that this etchant slows the step."}, {"for": ["H₂O₂, as an oxidant", "HO₂⁻, as an oxidant", "peracetic acid, as an oxidant"], "about": "In our oxidations by peroxides, ωB97M-V is on average 14 kJ/mol (about 12% of the barrier) above CCSD(T) at 100 highest saddles whose O–O is over 1.7 Å, by up to 49, but on average level with it at 292 shorter ones. So a barrier with a long O–O is probably too high, and its choice between two mechanisms with unlike O–O lengths is unreliable."}, {"for": ["H₂O₂, as an oxidant", "HO₂⁻, as an oxidant", "peracetic acid, as an oxidant"], "about": "The products' complex is the lowest oxidised form that was found, which may lie further steps beyond the last saddle."}], "members": [{"member": "water", "note": "Associative.", "ωB97M-V": 158.3, "PBE0-D3(BJ)": 150.5, "r²SCAN-D4": 148.2, "LC-ωPBE-D3(BJ)": 168.2, "ωB97M-V in C-PCM": 169.3}, {"member": "OH⁻", "note": "Associative.", "ωB97M-V": 88.7, "PBE0-D3(BJ)": 80.5, "r²SCAN-D4": 85.6, "LC-ωPBE-D3(BJ)": 96.5, "ωB97M-V in C-PCM": 86.8}, {"member": "HF", "note": "Associative.", "ωB97M-V": 158.1, "PBE0-D3(BJ)": 155.3, "r²SCAN-D4": 151.7, "LC-ωPBE-D3(BJ)": 171.7, "ωB97M-V in C-PCM": 173.9}, {"member": "F⁻", "note": "Associative. Its record lists a doubt.", "ωB97M-V": 126.8, "PBE0-D3(BJ)": 134.6, "r²SCAN-D4": 127.0, "LC-ωPBE-D3(BJ)": 148.3, "ωB97M-V in C-PCM": 121.0}, {"member": "HF₂⁻", "note": "Associative.", "ωB97M-V": 153.2, "PBE0-D3(BJ)": 148.7, "r²SCAN-D4": 136.1, "LC-ωPBE-D3(BJ)": 167.4, "ωB97M-V in C-PCM": 148.4}, {"member": "H₂O₂, as an oxidant", "note": "Oxidation in several steps. Its record lists a doubt.", "ωB97M-V": 73.9, "PBE0-D3(BJ)": 67.8, "r²SCAN-D4": 58.3, "LC-ωPBE-D3(BJ)": 107.3, "ωB97M-V in C-PCM": 81.5}, {"member": "HO₂⁻, as an oxidant", "note": "Oxidation in several steps.", "ωB97M-V": 54.2, "PBE0-D3(BJ)": 38.3, "r²SCAN-D4": 23.1, "LC-ωPBE-D3(BJ)": 58.7, "ωB97M-V in C-PCM": 49.8}, {"member": "peracetic acid, as an oxidant", "note": "Oxidation in several steps.", "ωB97M-V": 68.6, "PBE0-D3(BJ)": 64.9, "r²SCAN-D4": 51.8, "LC-ωPBE-D3(BJ)": 82.9, "ωB97M-V in C-PCM": 78.7}], "agreement": {"margin": 4.0, "all methods": {"on_each_member's_sign": {"agree": 8, "disagree": 0}, "on_each_pair's_order": {"agree": 24, "disagree": 1, "too_close_to_tell": 3}}, "PBE0-D3(BJ) against ωB97M-V": {"on_each_member's_sign": {"agree": 8, "disagree": 0}, "on_each_pair's_order": {"agree": 25, "disagree": 0, "too_close_to_tell": 3}, "mean_difference": -5.15, "mean_absolute_difference_as_percent_of_the_mean_size": 6.4, "mean_absolute_difference_in_changes_between_members_as_percent_of_their_mean_size": 14.2}, "r²SCAN-D4 against ωB97M-V": {"on_each_member's_sign": {"agree": 8, "disagree": 0}, "on_each_pair's_order": {"agree": 27, "disagree": 0, "too_close_to_tell": 1}, "mean_difference": -12.5, "mean_absolute_difference_as_percent_of_the_mean_size": 11.4, "mean_absolute_difference_in_changes_between_members_as_percent_of_their_mean_size": 22.4}, "LC-ωPBE-D3(BJ) against ωB97M-V": {"on_each_member's_sign": {"agree": 8, "disagree": 0}, "on_each_pair's_order": {"agree": 25, "disagree": 1, "too_close_to_tell": 2}, "mean_difference": 14.9, "mean_absolute_difference_as_percent_of_the_mean_size": 13.5, "mean_absolute_difference_in_changes_between_members_as_percent_of_their_mean_size": 19.6}, "ωB97M-V in C-PCM against ωB97M-V": {"on_each_member's_sign": {"agree": 8, "disagree": 0}, "on_each_pair's_order": {"agree": 26, "disagree": 0, "too_close_to_tell": 2}, "mean_difference": 3.45, "mean_absolute_difference_as_percent_of_the_mean_size": 7.0, "mean_absolute_difference_in_changes_between_members_as_percent_of_their_mean_size": 19.5}}}, {"quantity": "the path's highest free energy above the separate reactants at 25 °C, in kJ/mol", "methods_and_checks": ["Each cluster is a free molecule, whose name gives the bond that breaks after a dash, or as atoms 1 and 2 of its SMILES, and one step's rate isn't a film's etch rate. The functionals' values are def2-TZVPD single points by PySCF 2.15.1, in SMD water unless another continuum is named, on B3LYP-D4's structures, which a learned potential proposed, and with B3LYP-D4's vibrations. Any CCSD(T) is Psi4 1.11's DLPNO, with MP2's correction to the basis limit and ωB97M-V's solvation. The separate reactants are the cluster alone, and the etchant with its waters, each at 1 mol/L but for water, which is pure. Every method's barrier is along the path whose top is the lowest found by ωB97M-V, though it may start from a minimum beside that path, and every method's highest free energy is on that same path, which needn't be the lowest by the other methods. These calculations missed their check against measurements. ωB97M-V's barriers are 13 kJ/mol (17%) off on average for molecules in water, and order 49 of 53 clearly different pairs rightly, but its differences are about as far off as the measured ones are large. Against films' etch rates it's 27 kJ/mol (30%) off for Si, Ge and their compounds, and 44 (54%) too low for metals' oxides. It orders only 24 of 35 clear pairs of films rightly, and wrongly makes nitride faster than silica in dilute HF, and Ge slower than Si in H₂O₂.", {"for": ["OH⁻"], "about": "Water's own path also runs in such a bath, so a barrier above water's doesn't mean that this etchant slows the step."}, {"for": ["H₂O₂, as an oxidant", "HO₂⁻, as an oxidant", "peracetic acid, as an oxidant"], "about": "In our oxidations by peroxides, ωB97M-V is on average 14 kJ/mol (about 12% of the barrier) above CCSD(T) at 100 highest saddles whose O–O is over 1.7 Å, by up to 49, but on average level with it at 292 shorter ones. So a barrier with a long O–O is probably too high, and its choice between two mechanisms with unlike O–O lengths is unreliable."}, {"for": ["H₂O₂, as an oxidant", "HO₂⁻, as an oxidant", "peracetic acid, as an oxidant"], "about": "The products' complex is the lowest oxidised form that was found, which may lie further steps beyond the last saddle."}], "members": [{"member": "water", "ωB97M-V": 158.3, "PBE0-D3(BJ)": 150.5, "r²SCAN-D4": 148.2, "LC-ωPBE-D3(BJ)": 168.2, "ωB97M-V in C-PCM": 169.3}, {"member": "OH⁻", "ωB97M-V": 71.8, "PBE0-D3(BJ)": 71.3, "r²SCAN-D4": 69.8, "LC-ωPBE-D3(BJ)": 85.7, "ωB97M-V in C-PCM": 63.3}, {"member": "HF", "ωB97M-V": 158.1, "PBE0-D3(BJ)": 155.3, "r²SCAN-D4": 151.7, "LC-ωPBE-D3(BJ)": 171.7, "ωB97M-V in C-PCM": 173.9}, {"member": "F⁻", "ωB97M-V": 126.8, "PBE0-D3(BJ)": 134.6, "r²SCAN-D4": 127.0, "LC-ωPBE-D3(BJ)": 148.3, "ωB97M-V in C-PCM": 121.0}, {"member": "HF₂⁻", "ωB97M-V": 153.2, "PBE0-D3(BJ)": 148.7, "r²SCAN-D4": 136.1, "LC-ωPBE-D3(BJ)": 167.4, "ωB97M-V in C-PCM": 148.4}, {"member": "H₂O₂, as an oxidant", "ωB97M-V": 73.9, "PBE0-D3(BJ)": 67.8, "r²SCAN-D4": 58.3, "LC-ωPBE-D3(BJ)": 107.3, "ωB97M-V in C-PCM": 81.5}, {"member": "HO₂⁻, as an oxidant", "ωB97M-V": 29.5, "PBE0-D3(BJ)": 31.8, "r²SCAN-D4": 23.1, "LC-ωPBE-D3(BJ)": 57.5, "ωB97M-V in C-PCM": 24.3}, {"member": "peracetic acid, as an oxidant", "ωB97M-V": 68.6, "PBE0-D3(BJ)": 64.9, "r²SCAN-D4": 51.8, "LC-ωPBE-D3(BJ)": 82.9, "ωB97M-V in C-PCM": 78.7}], "agreement": {"margin": 4.0, "all methods": {"on_each_member's_sign": {"agree": 8, "disagree": 0}, "on_each_pair's_order": {"agree": 23, "disagree": 2, "too_close_to_tell": 3}}, "PBE0-D3(BJ) against ωB97M-V": {"on_each_member's_sign": {"agree": 8, "disagree": 0}, "on_each_pair's_order": {"agree": 23, "disagree": 0, "too_close_to_tell": 5}, "mean_difference": -1.91, "mean_absolute_difference_as_percent_of_the_mean_size": 4.2, "mean_absolute_difference_in_changes_between_members_as_percent_of_their_mean_size": 10.0}, "r²SCAN-D4 against ωB97M-V": {"on_each_member's_sign": {"agree": 8, "disagree": 0}, "on_each_pair's_order": {"agree": 25, "disagree": 0, "too_close_to_tell": 3}, "mean_difference": -9.28, "mean_absolute_difference_as_percent_of_the_mean_size": 8.9, "mean_absolute_difference_in_changes_between_members_as_percent_of_their_mean_size": 13.8}, "LC-ωPBE-D3(BJ) against ωB97M-V": {"on_each_member's_sign": {"agree": 8, "disagree": 0}, "on_each_pair's_order": {"agree": 24, "disagree": 0, "too_close_to_tell": 4}, "mean_difference": 18.6, "mean_absolute_difference_as_percent_of_the_mean_size": 17.7, "mean_absolute_difference_in_changes_between_members_as_percent_of_their_mean_size": 15.8}, "ωB97M-V in C-PCM against ωB97M-V": {"on_each_member's_sign": {"agree": 8, "disagree": 0}, "on_each_pair's_order": {"agree": 24, "disagree": 0, "too_close_to_tell": 4}, "mean_difference": 2.53, "mean_absolute_difference_as_percent_of_the_mean_size": 8.2, "mean_absolute_difference_in_changes_between_members_as_percent_of_their_mean_size": 19.0}}}, {"quantity": "the free energy of the whole reaction with the neutral reagent, between separate molecules with no explicit water at 25 °C, in kJ/mol", "methods_and_checks": ["Each cluster is a free molecule, whose name gives the bond that breaks after a dash, or as atoms 1 and 2 of its SMILES, and one step's rate isn't a film's etch rate. The functionals' values are def2-TZVPD single points by PySCF 2.15.1, in SMD water unless another continuum is named, on B3LYP-D4's structures, which a learned potential proposed, and with B3LYP-D4's vibrations. Any CCSD(T) is Psi4 1.11's DLPNO, with MP2's correction to the basis limit and ωB97M-V's solvation. The separate reactants are the cluster alone, and the etchant with its waters, each at 1 mol/L but for water, which is pure.", "Against eight measured equilibria, ωB97M-V's net reactions are 28 kJ/mol (109%) too favourable for the four in which HF replaces a borate's OH, and 6 (47%) off on average for the rest.", {"for": ["HF"], "about": "Against the NBS tables (Wagman et al., J. Phys. Chem. Ref. Data 11, Suppl. 2, 1982), ωB97M-V in SMD hydrates a lone HF 14 kJ/mol (43%) too weakly, and a water 4 kJ/mol (16%) too strongly, which by itself makes the side with HF too high."}], "members": [{"member": "water", "ωB97M-V": -42.1, "PBE0-D3(BJ)": -27.5, "r²SCAN-D4": -40.2, "LC-ωPBE-D3(BJ)": -34.1, "CCSD(T)": -37.8, "ωB97M-V in C-PCM": -43.2}, {"member": "HF", "ωB97M-V": -68.2, "PBE0-D3(BJ)": -51.1, "r²SCAN-D4": -66.9, "LC-ωPBE-D3(BJ)": -58.8, "CCSD(T)": -59.9, "ωB97M-V in C-PCM": -67.2}, {"member": "H₂O₂, as an oxidant", "ωB97M-V": -455.3, "PBE0-D3(BJ)": -433.5, "r²SCAN-D4": -446.9, "LC-ωPBE-D3(BJ)": -448.9, "CCSD(T)": -464.5, "ωB97M-V in C-PCM": -456.1}, {"member": "peracetic acid, as an oxidant", "ωB97M-V": -458.6, "PBE0-D3(BJ)": -434.5, "r²SCAN-D4": -440.7, "LC-ωPBE-D3(BJ)": -453.3, "CCSD(T)": -465.1, "ωB97M-V in C-PCM": -457.5}], "agreement": {"margin": 4.0, "all methods": {"on_each_member's_sign": {"agree": 4, "disagree": 0}, "on_each_pair's_order": {"agree": 5, "disagree": 1}}, "PBE0-D3(BJ) against ωB97M-V": {"on_each_member's_sign": {"agree": 4, "disagree": 0}, "on_each_pair's_order": {"agree": 5, "disagree": 0, "too_close_to_tell": 1}, "mean_difference": 19.4, "mean_absolute_difference_as_percent_of_the_mean_size": 7.6, "mean_absolute_difference_in_changes_between_members_as_percent_of_their_mean_size": 2.0}, "r²SCAN-D4 against ωB97M-V": {"on_each_member's_sign": {"agree": 4, "disagree": 0}, "on_each_pair's_order": {"agree": 5, "disagree": 0, "too_close_to_tell": 1}, "mean_difference": 7.38, "mean_absolute_difference_as_percent_of_the_mean_size": 2.9, "mean_absolute_difference_in_changes_between_members_as_percent_of_their_mean_size": 3.4}, "LC-ωPBE-D3(BJ) against ωB97M-V": {"on_each_member's_sign": {"agree": 4, "disagree": 0}, "on_each_pair's_order": {"agree": 5, "disagree": 0, "too_close_to_tell": 1}, "mean_difference": 7.28, "mean_absolute_difference_as_percent_of_the_mean_size": 2.8, "mean_absolute_difference_in_changes_between_members_as_percent_of_their_mean_size": 0.8}, "CCSD(T) against ωB97M-V": {"on_each_member's_sign": {"agree": 4, "disagree": 0}, "on_each_pair's_order": {"agree": 5, "disagree": 0, "too_close_to_tell": 1}, "mean_difference": -0.775, "mean_absolute_difference_as_percent_of_the_mean_size": 2.8, "mean_absolute_difference_in_changes_between_members_as_percent_of_their_mean_size": 3.9}, "ωB97M-V in C-PCM against ωB97M-V": {"on_each_member's_sign": {"agree": 4, "disagree": 0}, "on_each_pair's_order": {"agree": 5, "disagree": 0, "too_close_to_tell": 1}, "mean_difference": 0.05, "mean_absolute_difference_as_percent_of_the_mean_size": 0.4, "mean_absolute_difference_in_changes_between_members_as_percent_of_their_mean_size": 0.5}}}]}